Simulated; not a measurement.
{"film": "amorphous In–Ga–Zn oxide (In:Ga:Zn = 5:1:3)", "defect": "none", "method": "Plane-wave PAW DFT in VASP 6.6.1, with the potentials In_d, Ga_d_GW, Zn, O and H, at 450 eV, in a periodic amorphous cell of about 72 metal atoms, made self-consistent at the one k-point (¼, ¼, ¼). Each run begins with a rough one in PBEsol, which in a charged cell gives a BRMIX warning, as it starts from neutral atoms. Every run is a single point at a structure that r²SCAN relaxed in our DFT code, in a cell that a learned potential had quenched. The O K edge is the absorption of X-rays by one O's 1s electron, in the dipole approximation, as the mean of three polarisations. The cell is made self-consistent, without spin, with a whole 1s electron or half of one taken from that O and from the cell, in the meta-GGA r²SCAN or LAK. With that density held, the empty levels are found at four special k-points. A line's energy is its level, plus the cost in total energy of the whole hole in the same functional, plus one constant for each method, which puts crystalline ZnO's highest peak at 537.6 eV, the median of seven published spectra, which span 1.1 eV. Lines are Gaussians, 1 eV wide at half height, and there are no vibrations or excitations of a second electron. Everything is for 528 to 548 eV. The edge is where the cross-section first reaches 0.25 Mb, the mean energy is weighted by it, and a peak is a maximum that stands out by 3% of the highest. An initial-state shift is the depth of r²SCAN's 1s level with no hole, less the mean in the perfect cell. The O were drawn at random. In, Ga and Zn count as bonded to O within 2.65, 2.35 and 2.5 Å, and to H within 2.45, 2.2 and 2.25, and H to O within 1.3.", "film's_making": "The film is modelled by 6 cubic, periodic and stoichiometric cells of 168 atoms, with no surface and no hydrogen of their own. A learned potential cooled each from a melt, at 10 K/ps from 1,900 to 700 K, at no pressure. 2 more of this film's cells were dropped for beginning to crystallise. r²SCAN relaxed the cells to zero pressure, though a cube keeps a shear stress of about 1 GPa, and aged them: it put a vacancy (neutral, and +2) or a proton at each O, or a hydride beside each metal atom, relaxed, undid that and relaxed again, and kept any form that was over 0.04 eV lower with no O–O or metal–metal bond. A wider search can still find lower ones. A sputtered or ALD film isn't made so, and its structure may differ.", "known_errors": "At three sites in r²SCAN with a whole hole, a 3×3×3 mesh in place of the four k-points changed the cross-section by 1% on average, and moved the edge and peaks by at most 0.1 eV, though a faint peak can come or go. No larger cell was tried, and no second code has repeated a spectrum.", "lab_check": "Six measured peaks of crystalline β-Ga₂O₃, In₂O₃ and Mg(OH)₂ were compared with our nearest ones. On the scale that we had fixed beforehand, from the highest peaks of ZnO and MgO, r²SCAN's with a whole hole were 1.0 eV off on average, or 30% of the peaks' spacing, which misses our bar of 15%. That matched different peaks of MgO, so after seeing the spectra we set the scale here on ZnO alone. On it the miss is 0.5 eV (15%) with a whole hole in either functional, which is no fresh test. Half a hole does as well on the oxides, but gives no separate first peak in the hydroxide. The heights weren't checked, and we found no measured spectrum of a film like these or of a defect.", "series": "O K edges: perfect cells of amorphous In–Ga–Zn oxide (In:Ga:Zn = 5:1:3)", "cell": {"name": "cell 4", "atoms": "In40 Ga8 Zn24 O96", "side_Å": 13.02, "film's_density_g/cm³": 6.31}, "atoms": [{"O": "atom 82", "neighbours_(and_how_many_O_each_metal_has)": "In at 1.99 Å (5 O), In at 2.04 Å (6 O), In at 2.11 Å (6 O)", "initial-state_shift_in_r²SCAN_eV": -0.33, "cross-section_in_Mb_at_every_0.5_eV_from_528_eV": {"r²SCAN, whole hole": "0.00 0.00 0.00 0.00 0.02 0.08 0.18 0.33 0.48 0.64 0.76 0.74 0.73 0.68 0.55 0.48 0.51 0.59 0.68 0.79 0.89 0.83 0.69 0.68 0.67 0.62 0.54 0.44 0.37 0.32 0.34 0.37 0.38 0.38 0.34 0.32 0.36 0.39 0.39 0.37 0.38"}, "peaks_in_eV_(and_Mb)": {"r²SCAN, whole hole": "533.1 (0.76), 538.1 (0.89), 544.0 (0.38), 546.7 (0.40)", "r²SCAN, half a hole": "534.2 (0.79), 538.0 (0.99), 543.7 (0.47)", "LAK, whole hole": "533.1 (0.72), 538.0 (0.86), 544.1 (0.38), 546.6 (0.40)"}, "edge_eV": {"r²SCAN, whole hole": 531.26, "r²SCAN, half a hole": 531.08, "LAK, whole hole": 531.24}, "mean_energy_eV": {"r²SCAN, whole hole": 538.6, "r²SCAN, half a hole": 538.78, "LAK, whole hole": 538.61}}, {"O": "atom 119", "neighbours_(and_how_many_O_each_metal_has)": "Zn at 1.94 Å (4 O), In at 2.16 Å (6 O), In at 2.17 Å (6 O), In at 2.23 Å (6 O)", "initial-state_shift_in_r²SCAN_eV": 0.11, "cross-section_in_Mb_at_every_0.5_eV_from_528_eV": {"r²SCAN, whole hole": "0.00 0.00 0.00 0.00 0.00 0.01 0.03 0.08 0.19 0.40 0.73 1.07 1.24 1.08 0.75 0.61 0.63 0.63 0.68 0.78 0.89 1.01 1.03 0.90 0.70 0.55 0.44 0.36 0.30 0.24 0.21 0.19 0.19 0.20 0.22 0.24 0.26 0.27 0.25 0.25 0.29"}, "peaks_in_eV_(and_Mb)": {"r²SCAN, whole hole": "534.0 (1.24), 538.8 (1.03)", "r²SCAN, half a hole": "534.1 (1.27), 539.1 (1.32), 545.7 (0.30)", "LAK, whole hole": "534.1 (1.19), 538.9 (0.99)"}, "edge_eV": {"r²SCAN, whole hole": 532.18, "r²SCAN, half a hole": 532.05, "LAK, whole hole": 532.15}, "mean_energy_eV": {"r²SCAN, whole hole": 538.03, "r²SCAN, half a hole": 538.29, "LAK, whole hole": 538.01}}, {"O": "atom 149", "neighbours_(and_how_many_O_each_metal_has)": "Ga at 1.86 Å (4 O), Zn at 1.96 Å (4 O), In at 2.22 Å (6 O), In at 2.41 Å (6 O)", "initial-state_shift_in_r²SCAN_eV": 0.02, "cross-section_in_Mb_at_every_0.5_eV_from_528_eV": {"r²SCAN, whole hole": "0.00 0.00 0.00 0.00 0.00 0.01 0.03 0.07 0.15 0.31 0.53 0.76 0.94 1.06 1.00 0.82 0.80 0.90 0.98 1.04 1.10 0.93 0.76 0.64 0.53 0.44 0.36 0.31 0.30 0.32 0.31 0.28 0.28 0.28 0.28 0.27 0.28 0.32 0.36 0.37 0.34"}, "peaks_in_eV_(and_Mb)": {"r²SCAN, whole hole": "534.6 (1.07), 537.9 (1.10)", "r²SCAN, half a hole": "534.5 (0.99), 538.0 (1.33), 547.0 (0.41)", "LAK, whole hole": "534.6 (1.05), 537.8 (1.03)"}, "edge_eV": {"r²SCAN, whole hole": 532.34, "r²SCAN, half a hole": 532.36, "LAK, whole hole": 532.3}, "mean_energy_eV": {"r²SCAN, whole hole": 538.37, "r²SCAN, half a hole": 538.71, "LAK, whole hole": 538.35}}, {"O": "atom 123", "neighbours_(and_how_many_O_each_metal_has)": "Zn at 1.95 Å (4 O), Ga at 2.06 Å (5 O), In at 2.10 Å (5 O), In at 2.34 Å (6 O)", "initial-state_shift_in_r²SCAN_eV": 0.16, "cross-section_in_Mb_at_every_0.5_eV_from_528_eV": {"r²SCAN, whole hole": "0.00 0.00 0.00 0.00 0.00 0.01 0.06 0.15 0.30 0.51 0.79 0.98 1.06 1.08 1.01 0.82 0.65 0.59 0.58 0.61 0.72 0.78 0.68 0.58 0.51 0.48 0.45 0.37 0.33 0.33 0.34 0.39 0.44 0.45 0.40 0.35 0.34 0.36 0.37 0.37 0.39"}, "peaks_in_eV_(and_Mb)": {"r²SCAN, whole hole": "534.4 (1.08), 538.4 (0.79), 544.3 (0.45)", "r²SCAN, half a hole": "534.7 (1.22), 538.2 (0.99), 544.3 (0.53)", "LAK, whole hole": "534.2 (1.07), 538.4 (0.76), 544.3 (0.43)"}, "edge_eV": {"r²SCAN, whole hole": 531.86, "r²SCAN, half a hole": 531.8, "LAK, whole hole": 531.76}, "mean_energy_eV": {"r²SCAN, whole hole": 538.46, "r²SCAN, half a hole": 538.64, "LAK, whole hole": 538.43}}, {"O": "atom 154", "neighbours_(and_how_many_O_each_metal_has)": "Zn at 1.92 Å (4 O), In at 2.04 Å (6 O), In at 2.06 Å (6 O)", "initial-state_shift_in_r²SCAN_eV": -0.33, "cross-section_in_Mb_at_every_0.5_eV_from_528_eV": {"r²SCAN, whole hole": "0.00 0.00 0.00 0.00 0.01 0.04 0.12 0.28 0.50 0.73 0.84 0.81 0.75 0.66 0.60 0.64 0.67 0.67 0.74 0.74 0.65 0.62 0.62 0.60 0.58 0.59 0.56 0.49 0.48 0.48 0.42 0.37 0.37 0.36 0.32 0.28 0.29 0.33 0.37 0.37 0.35"}, "peaks_in_eV_(and_Mb)": {"r²SCAN, whole hole": "533.0 (0.84), 537.2 (0.76)", "r²SCAN, half a hole": "533.4 (0.88), 537.0 (0.88), 540.5 (0.77), 547.0 (0.42)", "LAK, whole hole": "533.1 (0.84), 535.8 (0.66), 537.3 (0.73), 547.2 (0.37)"}, "edge_eV": {"r²SCAN, whole hole": 531.43, "r²SCAN, half a hole": 531.27, "LAK, whole hole": 531.4}, "mean_energy_eV": {"r²SCAN, whole hole": 538.49, "r²SCAN, half a hole": 538.66, "LAK, whole hole": 538.46}}, {"O": "atom 80", "neighbours_(and_how_many_O_each_metal_has)": "Zn at 1.98 Å (4 O), In at 2.08 Å (5 O), In at 2.12 Å (5 O)", "initial-state_shift_in_r²SCAN_eV": -0.56, "cross-section_in_Mb_at_every_0.5_eV_from_528_eV": {"r²SCAN, whole hole": "0.00 0.00 0.00 0.01 0.05 0.14 0.27 0.41 0.60 0.81 0.89 0.81 0.78 0.82 0.78 0.70 0.68 0.63 0.57 0.57 0.59 0.65 0.60 0.46 0.42 0.43 0.37 0.33 0.32 0.32 0.33 0.35 0.38 0.41 0.37 0.32 0.30 0.34 0.40 0.45 0.46"}, "peaks_in_eV_(and_Mb)": {"r²SCAN, whole hole": "532.9 (0.89), 534.6 (0.82), 538.6 (0.66), 544.4 (0.41)", "r²SCAN, half a hole": "533.1 (0.88), 535.4 (0.96), 538.5 (0.81), 544.1 (0.47)", "LAK, whole hole": "532.9 (0.88), 534.6 (0.82), 538.6 (0.63), 544.4 (0.40)"}, "edge_eV": {"r²SCAN, whole hole": 530.94, "r²SCAN, half a hole": 530.79, "LAK, whole hole": 530.94}, "mean_energy_eV": {"r²SCAN, whole hole": 538.12, "r²SCAN, half a hole": 538.21, "LAK, whole hole": 538.06}}, {"O": "atom 131", "neighbours_(and_how_many_O_each_metal_has)": "Zn at 1.96 Å (4 O), In at 2.04 Å (5 O), In at 2.15 Å (5 O), In at 2.41 Å (6 O)", "initial-state_shift_in_r²SCAN_eV": 0.09, "cross-section_in_Mb_at_every_0.5_eV_from_528_eV": {"r²SCAN, whole hole": "0.00 0.00 0.00 0.00 0.01 0.07 0.19 0.34 0.50 0.57 0.62 0.74 0.87 0.84 0.78 0.69 0.63 0.62 0.59 0.61 0.66 0.69 0.70 0.78 0.81 0.69 0.58 0.48 0.39 0.35 0.36 0.37 0.34 0.32 0.31 0.31 0.29 0.25 0.25 0.29 0.33"}, "peaks_in_eV_(and_Mb)": {"r²SCAN, whole hole": "534.1 (0.88), 539.8 (0.82)", "r²SCAN, half a hole": "534.0 (0.92), 539.6 (1.02)", "LAK, whole hole": "534.1 (0.89), 539.8 (0.78)"}, "edge_eV": {"r²SCAN, whole hole": 531.21, "r²SCAN, half a hole": 531.23, "LAK, whole hole": 531.08}, "mean_energy_eV": {"r²SCAN, whole hole": 538.3, "r²SCAN, half a hole": 538.48, "LAK, whole hole": 538.26}}, {"O": "atom 72", "neighbours_(and_how_many_O_each_metal_has)": "Ga at 1.97 Å (6 O), In at 2.10 Å (6 O), In at 2.11 Å (6 O), In at 2.40 Å (5 O)", "initial-state_shift_in_r²SCAN_eV": -0.23, "cross-section_in_Mb_at_every_0.5_eV_from_528_eV": {"r²SCAN, whole hole": "0.00 0.00 0.00 0.00 0.00 0.02 0.06 0.13 0.26 0.46 0.67 0.87 1.06 1.04 0.79 0.61 0.61 0.62 0.60 0.59 0.64 0.74 0.77 0.73 0.75 0.76 0.68 0.56 0.48 0.45 0.41 0.34 0.28 0.29 0.30 0.29 0.29 0.31 0.33 0.35 0.35"}, "peaks_in_eV_(and_Mb)": {"r²SCAN, whole hole": "534.2 (1.09), 538.8 (0.77)", "r²SCAN, half a hole": "534.1 (1.08), 540.2 (0.98)", "LAK, whole hole": "534.2 (1.09), 538.8 (0.74)"}, "edge_eV": {"r²SCAN, whole hole": 531.96, "r²SCAN, half a hole": 531.77, "LAK, whole hole": 531.92}, "mean_energy_eV": {"r²SCAN, whole hole": 538.59, "r²SCAN, half a hole": 538.8, "LAK, whole hole": 538.59}}], "mean_spectrum_of_those_atoms": {"cross-section_in_Mb_at_every_0.5_eV_from_528_eV": {"r²SCAN, whole hole": "0.00 0.00 0.00 0.00 0.01 0.05 0.11 0.22 0.37 0.55 0.73 0.85 0.93 0.91 0.78 0.67 0.65 0.66 0.68 0.72 0.77 0.78 0.73 0.67 0.62 0.57 0.50 0.42 0.37 0.35 0.34 0.33 0.33 0.34 0.32 0.30 0.30 0.32 0.34 0.35 0.36", "r²SCAN, half a hole": "0.00 0.00 0.00 0.01 0.03 0.08 0.15 0.26 0.39 0.55 0.69 0.83 0.94 0.94 0.85 0.80 0.77 0.76 0.78 0.84 0.91 0.93 0.90 0.87 0.83 0.76 0.64 0.54 0.48 0.45 0.43 0.41 0.41 0.40 0.36 0.35 0.36 0.37 0.38 0.39 0.39", "LAK, whole hole": "0.00 0.00 0.00 0.00 0.02 0.05 0.13 0.24 0.38 0.55 0.71 0.83 0.91 0.90 0.77 0.67 0.64 0.64 0.66 0.69 0.73 0.74 0.70 0.64 0.59 0.54 0.48 0.40 0.36 0.34 0.33 0.33 0.33 0.33 0.31 0.29 0.30 0.32 0.34 0.35 0.35"}, "peaks_in_eV_(and_Mb)": {"r²SCAN, whole hole": "534.2 (0.94), 538.3 (0.78)", "r²SCAN, half a hole": "534.2 (0.96), 538.3 (0.94)", "LAK, whole hole": "534.2 (0.92), 538.3 (0.75)"}, "edge_eV": {"r²SCAN, whole hole": 531.59, "r²SCAN, half a hole": 531.46, "LAK, whole hole": 531.55}, "mean_energy_eV": {"r²SCAN, whole hole": 538.37, "r²SCAN, half a hole": 538.57, "LAK, whole hole": 538.35}}, "run_times": ["r²SCAN ground state, with core levels and field gradients, in VASP (168 atoms): 646 s on 16 vCPUs (AMD EPYC).", "r²SCAN single point with a core hole, and its absorption at that density, in VASP, 8 runs (168 atoms): 1,751 to 2,915 s each on 16 vCPUs (AMD EPYC, Intel Xeon).", "r²SCAN single point with half a core hole, and its absorption at that density, in VASP, 8 runs (168 atoms): 1,417 to 2,620 s each on 16 vCPUs (AMD EPYC, Intel Xeon).", "LAK single point with a core hole, and its absorption at that density, in VASP, 8 runs (168 atoms): 1,383 to 2,594 s each on 16 vCPUs (AMD EPYC, Intel Xeon).", "LAK ground state, with core levels and field gradients, in VASP (168 atoms): 1,178 s on 16 vCPUs (AMD EPYC)."]}